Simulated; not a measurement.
{"formula": "C26H16N2S2", "space_group": "P-1", "property": "effective masses", "method": {"name": "r²SCAN+rVV10 without spin–orbit coupling or phonons, as the bare bands' conductivity masses, averaged over each edge's carriers at 300 K", "program": "The DFT code and BoltzTraP2 26.3.1", "known_error": "We have no test on crystals of molecules, whose masses depend strongly on the functional, and whose real carriers often hop as small polarons."}, "notes": ["A carrier's mass is the harmonic mean over directions.", "The distance to the next band is the least at one k-point, among the states within 0.1 eV of the edge.", "Values are capped at 50 mₑ. A heavier mass is only rough, and the interpolation's noise can make it far too light.", "Coordinates of k are in the reciprocal axes of the conventional cell."], "caution": "Some of these results are doubtful; see the notes after them.", "structure": {"cell": {"a": 6.081, "b": 7.96, "c": 9.909, "alpha": 84.4, "beta": 75.17, "gamma": 76.93}, "sites": [["C", "2i", 0.0471, 0.0116, 0.0568], ["C", "2i", 0.0537, 0.3799, 0.7885], ["C", "2i", 0.0634, 0.3143, 0.6596], ["C", "2i", 0.0787, 0.1818, 0.4081], ["C", "2i", 0.1064, 0.1038, 0.2774], ["C", "2i", 0.1296, 0.7233, 0.5185], ["C", "2i", 0.1419, 0.6526, 0.3916], ["C", "2i", 0.1507, 0.5236, 0.1369], ["C", "2i", 0.262, 0.9368, 0.0817], ["C", "2i", 0.274, 0.1604, 0.4676], ["C", "2i", 0.2955, 0.9883, 0.2051], ["C", "2i", 0.3495, 0.5539, 0.3121], ["C", "2i", 0.3533, 0.4906, 0.1873], ["H", "2i", 0.1574, 0.4721, 0.0383], ["H", "2i", 0.2113, 0.351, 0.8262], ["H", "2i", 0.2875, 0.7051, 0.555], ["H", "2i", 0.3908, 0.8461, 0.0125], ["H", "2i", 0.4411, 0.0882, 0.4113], ["H", "2i", 0.4509, 0.938, 0.2429], ["H", "2i", 0.5054, 0.5321, 0.351], ["H", "2i", 0.5132, 0.4149, 0.1269], ["N", "2i", 0.269, 0.2205, 0.587], ["S", "2i", 0.1139, 0.8521, 0.8106]], "relaxed_in": "r²SCAN+rVV10", "starting_structure": "a measured one from the Crystallography Open Database"}, "values": {"electron_mass_mₑ": 1.5, "electron_masses_by_direction_mₑ": {"at 6° from [011]": 0.57, "at 6° from the normal to the bc plane": 4.4, "at 13° from [01−1]": "over 50"}, "electron_density_of_states_mass_mₑ": 4.0, "effective_density_of_conduction_states_at_300_K_per_cm3": 2e+20, "conduction_bottom_at": "zone-boundary point k = (0.5, 0, 0)", "distance_to_the_next_conduction_band_eV": 0.46, "hole_mass_mₑ": 1.5, "hole_masses_by_direction_mₑ": {"along [011]": 0.52, "at 13° from [01−1]": 28, "at 2° from the normal to the bc plane": "over 50"}, "hole_density_of_states_mass_mₑ": 8.1, "effective_density_of_valence_states_at_300_K_per_cm3": 5.8e+20, "valence_top_at": "near k = (0.31, 0.31, −0.24)", "distance_to_the_next_valence_band_eV": 0.75}, "ground_state": {"method": "r²SCAN+rVV10", "program": "dft", "energy_above_hull_meV_per_atom": 201, "magnetic_order": "none"}, "notes_on_the_results": {"notes": ["Electrons, whose edge lies at the zone-boundary point k = (0.5, 0, 0): 0.57 mₑ at 6° from [011], 4.41 at 6° from the normal to the bc plane and 64 at 13° from [01−1], with a harmonic mean of 1.50. Their density-of-states mass, with all bands and valleys, is 3.97 mₑ. At the edge's own wavevector, the next band lies 0.79 eV higher. Among the states within 0.1 eV of the edge, that vertical distance falls to about 0.46 eV.", "Holes, whose edge lies at a point near k = (0.31, 0.31, −0.24): 0.52 mₑ along [011], 28.3 at 13° from [01−1] and 98 at 2° from the normal to the bc plane, with a harmonic mean of 1.52. Their density-of-states mass, with all bands and valleys, is 8.10 mₑ. At the edge's own wavevector, the next band lies 1.04 eV lower. Among the states within 0.1 eV of the edge, that vertical distance falls to about 0.75 eV.", "HSE06 puts the conduction bottom at zone-boundary point k = (0.5, 0.5, 0.5), so the electrons' masses may differ from these.", "HSE06 puts the valence top at zone-boundary point k = (0.5, 0.5, 0.5), so the holes' masses may differ from these.", "The remaining notes are on the crystal's structure and ground state.", "Its volume ends 6% smaller than in the measured structure from which it began. The calculation leaves out thermal and zero-point expansion.", "In our tests on crystals of molecules, so narrow a gap in r²SCAN+rVV10 was typically 25 to 40% narrower than HSE06's, which may itself be too narrow."]}, "run_times": {"this_property": ["r²SCAN+rVV10 single point with band energies, 6 runs (46 atoms, 24 k-points): from 7 s (bands at 1 k-point) to 30 s (bands at 320 k-points) on 16 vCPUs (AMD EPYC), summing to 2.0 min.", "BoltzTraP2, band interpolation and Boltzmann transport (46 atoms, 3 bands, 605 irreducible k-points): 6 s on 4 vCPUs (AMD EPYC).", "Together these used 32 vCPU-minutes."]}}